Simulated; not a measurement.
{"formula": "Ni2CoS4", "space_group": "Fd-3m", "property": "phonon-limited electrical resistivity", "method": {"name": "An attempt at harmonic phonons and their coupling to the electrons by linear response in r²SCAN, without spin–orbit coupling, and then at the Boltzmann equation, whose result our own script scales to the converged plasma energy", "program": "dft", "known_error": "In our tests it gave 0.35 to 1.6 times the measured resistivities of 37 compounds, and typically 0.85 times."}, "notes": ["Spin fluctuations are left out, and if they are strong here they would add to the resistivity.", "The remaining notes are on the crystal's structure and ground state.", "A real form can lie above another if it is made at high pressure or temperature. DFT can also misrank two forms, as r²SCAN puts rutile above anatase, and hcp Co above bcc.", "Without a U, r²SCAN can turn an insulating sulfide or selenide with moments into a metal, as r²SCAN did GaV₄S₈ in our tests, though most such metals had no gap in HSE06 either.", "r²SCAN can give a metal moments that are too large, or that the real one lacks, and can choose the wrong order."], "caution": "Some of these results are doubtful; see the notes after them.", "values": {"resistivity_300K_microohm_cm": null}, "structure": {"origin_choice": 2, "cell": {"a": 9.505}, "sites": [["Ni", "16c", 0, 0, 0], ["Co", "8b", 0.375, 0.375, 0.375], ["S", "32e", 0.242, 0.242, 0.242]], "relaxed_in": "r²SCAN", "starting_structure": "a calculated one from the Materials Project"}, "ground_state": {"method": "r²SCAN", "program": "dft", "energy_above_hull_meV_per_atom": 38, "magnetic_order": "ferrimagnetic"}, "notes_on_the_results": {"notes": ["No value is given. The ground state has moments, which a run in PBEsol didn't keep, and this calculation is of the crystal without them.", "The run's numbers follow all the same. They may be far off.", "The DFT code relaxed the crystal again in r²SCAN, where its volume is 5.5% smaller. Linear response gave its harmonic phonons and their coupling to the electrons, on a mesh that stands for a supercell 13 Å wide. The electrons' smearing of 0.4 eV, with which the phonons were calculated, can hide a weak charge-density wave. For the sums over the Fermi surface, the phonons and their coupling were interpolated onto a much denser mesh.", "By the Boltzmann equation, phonons give a perfect crystal 24.4 μΩ cm at 300 K.", "Carriers, in r²SCAN: a plasma energy of 3.32 eV, 0.45 states per eV per atom at the Fermi level, and a root mean square speed of 0.37 × 10⁶ m/s.", "Scattering: λ = 0.26, and λ_tr = 0.27 with each collision counted by how much it turns the current. Half of λ_tr comes from phonons under 30.8 meV. The lifetime, by Drude's formula, is 18.2 fs.", "In μΩ cm, the resistivity is 1207 λ_tr over the square of the plasma energy in eV, times 0.88 for how fully 300 K excites the phonons, and times 0.92 for the rest: the current favours the states that scatter least, and the bands change within kT of the Fermi level. With only the temperature and the phonons' excitation changed, as in Ziman's formula, it rises by 0.412% per K at 300 K, and falls to 2.23 μΩ cm at 77 K, where that formula errs high. Half of the resistivity at 77 K comes from phonons under 16.3 meV.", "The mean free path, weighted by the current, is 8.71 nm. A square wire 8 nm wide along an edge of the cubic cell would have 39.1 μΩ cm, if its walls scatter every electron diffusely. Wires in other directions may differ: in our two tests on cubic metals, they gave up to 7% more in NiAl, and about twice as much in ReO₃.", "By Drude's formula, the resistivity is scaled from the plasma energy on the Fermi surface's mesh to the converged one. The mean free path isn't scaled, and its change with the mesh isn't given. With an eighth of the points on the mesh for the Fermi surface, the resistivity comes out within 1%, and the wire's differs by 1%. The full mesh's density of states is within 3% of the converged one. The phonons' own mesh wasn't refined.", "The remaining notes are on the crystal's structure and ground state.", "The crystal lies 38 meV per atom above another structure of this formula, one from the Materials Project in space group Imma."]}, "run_times": {"this_property": ["r²SCAN single point, 2 runs (14 atoms): 6 s (4×4×4 k-mesh) and 10 s (432 k-points) on 4 vCPUs (AMD EPYC).", "r²SCAN relaxation (14 atoms, 6×6×6 k-mesh, 5 steps): 8 s on 16 vCPUs (AMD EPYC).", "r²SCAN DFPT electron–phonon coupling with its ground state, Boltzmann resistivity and Eliashberg equations (14 atoms, 6×6×6 k-mesh, 2×2×2 q-mesh, 14×14×14 fine k- and q-mesh): 10 min on 60 vCPUs (Intel Xeon).", "Together these used 10 vCPU-hours."]}}